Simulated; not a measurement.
{"formula": "Ni12Al3Si", "space_group": "P4/mmm", "property": "magnetocrystalline anisotropy and orbital moments", "method": {"name": "r²SCAN with spin–orbit coupling, in the projected form, by second variation, summed by tetrahedra, without the spins' canting", "program": "dft", "known_error": "On 20 ferromagnetic metals in our tests, given their measured structures and orders, it had the measured easy direction for 16 and the anisotropy constant within a factor of two for 10, but another order can reverse its sign. r²SCAN has no unique form for spins that can tilt. On 60 random magnets with small cells, in the DFT code but with smearing, older PAW data and coarser k-meshes, the spin–orbit part in its multicollinear form, which we trust less, differed from the projected form's by a median of 21%, and had the other sign for 6."}, "notes": ["The anisotropy is for 0 K, and includes the dipolar energy. We haven't tested the orbital moments against measurements.", "An element's sites are numbered as they come in the structure."], "caution": "Some of these results are doubtful; see the notes after them.", "structure": {"cell": {"a": 3.511, "c": 14.048}, "sites": [["Ni", "1a", 0, 0, 0], ["Ni", "1b", 0, 0, 0.5], ["Ni", "2g", 0, 0, 0.2532], ["Ni", "4i", 0, 0.5, 0.1261], ["Ni", "4i", 0, 0.5, 0.3797], ["Al", "1c", 0.5, 0.5, 0], ["Al", "2h", 0.5, 0.5, 0.2518], ["Si", "1d", 0.5, 0.5, 0.5]], "relaxed_in": "r²SCAN", "starting_structure": "a calculated one from the Alexandria database"}, "values": {"anisotropy_constant_MJ_per_m3": 0.0074, "anisotropy_energy_meV_per_magnetic_atom": 0.0007, "easy_axis": "c", "direction_is_clear_of_the_k_point_error": false, "spin_magnetisation_T": 0.21, "orbital_moments_μB": {"spins along c": {"Ni1": 0.018, "Ni2": 0.009, "Ni3": 0.014, "Ni4": 0.022, "Ni5": 0.017}, "spins along a": {"Ni1": 0.021, "Ni2": 0.013, "Ni3": 0.021, "Ni4": 0.02, "Ni5": 0.013}}}, "ground_state": {"method": "r²SCAN", "program": "dft", "energy_above_hull_meV_per_atom": 2, "magnetic_order": "ferromagnetic"}, "notes_on_the_results": {"notes": ["Spin–orbit coupling is added to the collinear state by second variation. In r²SCAN the spin moments within atomic spheres are Ni1 0.38, Ni2 0.24, Ni3 0.33, Ni4 0.37, Ni5 0.26, Al1 −0.04, Al2 −0.03 μB.", "The easy axis comes out as c. Spins at right angles to it, along a, cost 0.0007 meV per magnetic atom more, so K = 0.0074 MJ/m³, to within about 0.0229 from the k-points and how they are summed. K is too near its error, so which direction is easier isn't settled.", "In meV per magnetic atom, the energy along a less that along c is made of −0.0006 from spin–orbit coupling in second variation with smearing, +0.0013 from removing the smearing and +0.0000 from the dipolar fields between the atoms (without a sample's shape). Half the change in each element's spin–orbit energy is Ni −0.0007, Al +0.0000, Si +0.0000. That splits what two elements cause together equally between them, and would add up to the first part if second order were exact. The shares leave out what removing the smearing adds, so they are at best a rough guide to which element causes the anisotropy.", "Orbital moments are means over a site's atoms, projected on orthogonalised (Löwdin) atomic orbitals, in second variation, and positive where parallel to the atom's spin.", "The anisotropy field 2|K|/M would be 0.089 T and the hardness 0.46, but no field, magnetic hardness or energy product is given as a value, since K's sign isn't settled.", "The dipolar part is summed over the spin density of the run without spin–orbit coupling. It leaves out each atom's field on itself, taking an atom to be all the points that lie nearest to it.", "In its projected form, r²SCAN sees the spin density only along the direction that is being tested, so a tilt of the spins away from that direction has no exchange field. Symmetry lets the spins cant when they lie along some of these directions. The projected form leaves out the energy of that canting, which can exceed the whole anisotropy, and reverse its sign.", "The finest k-mesh has 2,904 points. The directions' energies are summed on it by tetrahedra, which have no smearing but converge more slowly with the k-mesh. The density, the spin and orbital moments and the elements' shares have a Gaussian smearing of 0.1 eV. The PAW data and the cutoff, of 528 eV, are the defaults of the DFT code.", "The remaining notes are on the crystal's structure and ground state.", "DFT often gives a metal weak moments that the real one lacks, so this one's may not be real."]}, "run_times": {"this_property": ["r²SCAN single point (16 atoms, 363 k-points, spin-polarised): 19 s on 8 vCPUs (Intel Xeon).", "NumPy and SciPy, dipolar sum over the spin density: 5 s on 8 vCPUs (Intel Xeon).", "r²SCAN single point with force-theorem magnetic anisotropy, continued from the converged state (16 atoms, 363 k-points, 2,904-point k-mesh for the non-self-consistent bands, spin-polarised): 4.3 min on 8 vCPUs (Intel Xeon).", "Together these used 38 vCPU-minutes."]}}